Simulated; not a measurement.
{"formula": "Cd3ZnSe4", "space_group": "P-43m", "property": "electronic permittivity and Born charges", "method": {"name": "HSE06 perturbation theory, with the ions held, on the structure from r²SCAN+rVV10", "program": "dft", "known_error": "In our tests of HSE06 on 19 crystals without moments, the electronic permittivity was typically 2% from the measured one, and at worst 35% too low."}, "notes": ["The structure's stability wasn't tested in HSE06.", "The remaining notes are on the crystal's structure and ground state.", "The gap in r²SCAN+rVV10 is typically 20 to 30% too narrow, by our tests."], "caution": "Some of these results are doubtful; see the notes after them.", "structure": {"cell": {"a": 5.984}, "sites": [["Cd", "3c", 0, 0.5, 0.5], ["Zn", "1a", 0, 0, 0], ["Se", "4e", 0.2375, 0.2375, 0.2375]], "relaxed_in": "r²SCAN+rVV10", "starting_structure": "a calculated one from the Materials Project"}, "values": {"electronic_permittivity": null, "refractive_index": null, "principal_refractive_indices": null, "birefringence": null, "reflectance_below_the_gap": null, "electronic_polarisability_Å3_per_formula_unit": null, "electronic_permittivity_tensor": null, "born_charges_e": null}, "ground_state": {"method": "r²SCAN+rVV10", "program": "dft", "energy_above_hull_meV_per_atom": 9, "magnetic_order": "none"}, "notes_on_the_results": {"notes": ["The numbers that follow are only as calculated, and are too unsure to count as results. The response to a field didn't converge with the k-points of our usual mesh, nor with those of a finer one.", "Electronic permittivity ε∞, with the ions held: 6.04. Well below the gap and above the vibrations, the mean gives a refractive index of 2.458.", "Born charges in e, as means over directions: Cd +2.21, Zn +2.10, Se −2.18.", "Where the gap without exact exchange is narrow or closed, as it is here, HSE06's electronic permittivity can be far off."]}, "run_times": {"this_property": ["HSE06 single point (8 atoms, 54 k-points): 26 s on 16 vCPUs (AMD EPYC).", "HSE06 DFPT permittivity and Born charges with their ground state, 2 runs (8 atoms): 5.6 min (54 k-points) and 5.7 min (128 k-points) on 16 vCPUs (AMD EPYC).", "Together these used 3.1 vCPU-hours."]}}